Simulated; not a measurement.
{"step": "Ir(cod)(Cp)* + O* → Ir(Cp)* + cyclo[CH(O)CH2CH2CHCHCH2CH2CH]*", "covered_by": "O*, 12 in the cell, or 7.4 a nm²", "abbreviations": {"cod": "1,5-cyclooctadiene, C8H12", "Cp": "cyclopentadienyl, C5H5"}, "face": "Ir(111)", "about": "Part of a network of reactions for the thermal atomic layer deposition of Ir on itself. The slab was cut from the crystal at rev-vdW-DF2's lattice (a = 3.859 Å), and is 11.1 Å thick, with its lowest 67% of atoms held. In rev-vdW-DF2's tests of this slab with Cl, CO and an adatom, a finer k-mesh than the energies' moved an energy of adsorption by up to 0.02 eV (1.0%), a wider cell (where the site was the same) by 0.05 eV (2.3%), and more held layers by 0.06 eV (2.9%), where the percentages are of those energies' mean size.", "method": "Plane-wave PAW DFT in our DFT code. rev-vdW-DF2 made the structures and vibrations, from starts that learned potentials proposed, and r²SCAN+rVV10, optB88-vdW and RPBE are single points on those structures. optB88-vdW is close kin to rev-vdW-DF2, so their agreement shows little. RPBE has no dispersion, so it binds large fragments too weakly, to the slab and to each other. A star marks what is adsorbed. Energies are electronic, with no zero-point energy unless they say so. PET-MAD ran with D3 dispersion. The slab is Ir150, with its lowest 100 atoms held, in a cell of 1.61 nm² by 32.5 Å, with a dipole correction. Its k-mesh is 2×2 shifted for structures and 3×3 shifted for energies, which are extrapolated from a Gaussian smearing of 0.2 eV. Each energy had a search for lower electronic states. rev-vdW-DF2's also tested for a magnet, and the other methods have spin only where it found one. In a bond or a structure the slab's atoms are marked (s) and the layer's (l), and z is from the slab's highest atom under the layer alone. Atoms count as bonded within 1.22 times the sum of their covalent radii plus 0.1 Å, and hollows of different stacking aren't told apart. Wavenumbers are with the slab held still, so by the reduced mass the stretch of a bond to one of its atoms is too low, by up to about half where that atom is much the lighter. The layer is held still too, so the stretch of a heavy atom's bond to one of its light atoms can be several times too low. The layer's copies are spectators, and whatever the equation names is added to them. Every structure has that same count, which stay whole on the slab but are arranged anew, and its energy is taken against the layer alone, as its own search arranged it, which needn't be the lowest way. What is added can squeeze the spectators into the rest of a small cell, which can cost more than on a wide face at this coverage. Only a metal atom that is added, bare or in a complex, may bond to spectators, and not if one of its ligands is their like. Any other bond to one counts as another species, and so as another step. Whether such a layer would form, or last at a process's temperature, isn't tested here. Each reactant and product is at its lowest found, in a cell of its own with the whole layer. But Ir(cod)(Cp)* was sought by landing the free molecule, so a lower form may lie behind a barrier. A path may pass through such a form, and the values still count from the given one.", "the_layer_alone_in_rev-vdW-DF2": {"copies_by_their_bonds": {"O to 3 Ir": 12}}, "search": "The learned potential PET-MAD began 64 scans, and refined the lowest. DFT tried 2 of its lowest paths, and a lower one may exist. Moves between sites, of the spectators too, are taken to be faster than the step.", "known_errors": ["Against 15 barriers of small molecules on Ru, Rh, Ir and NiAl, derived from measurements (three are those of functionals that match molecular beams, one of them RPBE), the mean absolute error was 0.41 eV (46% of the mean size) in rev-vdW-DF2, 0.50 (55%) in r²SCAN+rVV10, 0.35 (39%) in optB88-vdW and 0.16 (18%) in RPBE. On average rev-vdW-DF2 put the 7 from the gas 0.56 eV (77%) too low, the 5 splittings on the surface 0.29 eV (31%) too low and the 3 recombinations 0.28 eV (22%) too high. In rev-vdW-DF2, 29 differences between them of over 0.2 eV (0.87 on average) were 58% off, and 86% had the right sign. So rev-vdW-DF2 missed our pass mark (0.2 eV and 25%, with differences under 50% off and 85% right in sign). RPBE met it. Trends between faces are barely tested. No measured case had a halogen, a precursor or a large ligand, or was on Mo or a silicide.", "In all 26 whole reactions that were checked against tabulated enthalpies (of metal halides, carbonyls and RuO₄), all four methods put the way from the gaseous precursor to the film too far uphill, by a mean 1.6 to 1.9 eV a molecule (47% to 57% of the mean size). Their spread doesn't show this error, and how it's shared among the steps is unknown.", "That check is of clean faces. Among spectators only two values were checked, water's binding among O on Ru and CO's barrier to burning among O on Rh (with 0.44 of a layer, against the measured 0.5), and the mean absolute error was 0.18 eV (20% of the mean size) in rev-vdW-DF2, 0.33 (37%) in r²SCAN+rVV10, 0.18 (21%) in optB88-vdW and 0.27 (30%) in RPBE. These are too few for a pass.", "A lower arrangement may exist. A fragment that is no step's reactant has seldom had such a start.", "Of 161 random states and tops on covered faces, a search twice as long from another seed found one lower by over 0.1 eV for 29 (18%), by 1.12 eV at most, and only a higher one for 25. It found one for 1 of the 2 that had none.", "In 14 random cases with no spin in the narrower cells, VASP's r²SCAN+rVV10 gave the saddles' heights over their two ends within 0.008 eV of this program's on average (1.0% of their mean size), and 0.04 eV at worst."], "outcome": "On the lowest proposed path DFT couldn't converge this step's saddle, so the barrier is only an estimate, which may be too high or too low. The top is no stationary point: DFT relaxed it with its reacting coordinates held where PET-MAD's path was highest, and with springs on any other bond within the adsorbate that was about to part. Its distances from the slab were held too, as a first relaxation slid away from that point or was otherwise unsound. ", "in_rev-vdW-DF2": {"apart": {"Ir(cod)(Cp)*": "C to 1 Ir", "O*": "O to 3 Ir"}, "at_the_top": {"bonds_to_the_slab_Å": {"O32–Ir(s)": [2.02, 2.05, 2.05]}, "own_bonds_Å": {"C2–C4": 1.34, "C4–C6": 1.5, "C6–C9": 1.55, "Ir1–C12": 2.26, "C9–C12": 1.51, "Ir1–C14": 2.1, "C12–C14": 1.41, "C14–C16": 1.51, "C2–C19": 1.5, "C16–C19": 1.53, "Ir1–C22": 2.17, "Ir1–C24": 2.2, "C22–C24": 1.42, "Ir1–C26": 2.15, "C24–C26": 1.45, "Ir1–C28": 2.18, "C26–C28": 1.45, "Ir1–C30": 2.15, "C22–C30": 1.47, "C28–C30": 1.44}, "bader_charge_e": 0.29, "bader_charges_e": {"Ir1": 0.81, "C2": -0.05, "C4": -0.04, "C6": 0.06, "C9": 0.04, "C12": -0.12, "C14": -0.13, "C16": 0.06, "C19": 0.05, "C22": -0.08, "C24": -0.07, "C26": -0.07, "C28": -0.09, "C30": -0.09, "O32": -0.81}, "work_function_eV": {"the_layer_alone": 6.26, "with_it": 4.42}, "wavenumbers_cm-1": "18i 20 39 47 62 70 86 90 108 124 145 158 213 267 283 299 343 358 374 378 396 403 421 477 492 549 562 586 636 680 697 731 776 795 798 811 818 821 846 859 860 874 893 933 937 965 979 983 992 996 1005 1032 1047 1059 1088 1111 1142 1176 1209 1236 1241 1251 1268 1295 1308 1317 1327 1334 1346 1365 1375 1378 1398 1404 1410 1429 1463 1471 1671 2854 2900 2901 2918 2919 2949 2966 2979 2998 3003 3010 3036 3106 3132 3139 3148 3158", "to_the_nearest_spectators_Å": ["Ir1–O(l) 2.01", "H25–O(l) 2.19", "H11–O(l) 2.66"]}}, "notes": ["Some of the clean face's values are from a cell of another width.", "The clean face's top is no saddle.", "The two faces' tops are bound in unlike ways, so their difference includes a change of path.", "Where a top lies below the reactants or the products, the barrier is only the rise to the higher of those."], "run_times": ["a search for a fragment's layers with the learned potential PET-MAD (179 atoms): 2,130 s on 16 vCPUs (AMD EPYC).", "anneals by molecular dynamics, and relaxations with a learned potential, and not DFT (162 atoms): 146 s on one shared H100.", "relaxations with a learned potential, and not DFT (162 atoms): 1 s on one shared H100.", "rev-vdW-DF2 relaxation of a slab in our DFT code, 4 runs (162 atoms): 179 to 242 s each on 16 vCPUs (AMD EPYC).", "a run of our DFT code that needed more memory, 3 runs (162 to 194 atoms): 199 to 1,025 s each on 16 vCPUs (AMD EPYC, Intel Xeon).", "rev-vdW-DF2 single point on a slab in our DFT code, with a search for lower electronic states, 2 runs (162 atoms): 723 to 805 s each on 32 vCPUs (AMD EPYC, Intel Xeon).", "a search for a fragment's poses with the learned potential PET-MAD (181 atoms): 1,373 s on 16 vCPUs (AMD EPYC).", "a search for a step's saddles with the learned potential PET-MAD, 2 runs (182 to 194 atoms): 8,940 to 10,818 s each on 16 vCPUs (Intel Xeon).", "a search for a fragment's poses among spectators with the learned potential PET-MAD (193 atoms): 1,019 s on 16 vCPUs (Intel Xeon).", "rev-vdW-DF2 search for a saddle and its ends in our DFT code, with the learned potential PET-MAD choosing the steps (194 atoms): 20,155 s on 16 vCPUs (Intel Xeon).", "r²SCAN+rVV10 single point on a slab in our DFT code, with a search for lower electronic states, 2 runs (162 to 194 atoms): 891 to 968 s each on 16 vCPUs (AMD EPYC).", "optB88-vdW single point on a slab in our DFT code, with a search for lower electronic states, 2 runs (162 to 194 atoms): 267 to 429 s each on 16 vCPUs (AMD EPYC, Intel Xeon).", "RPBE single point on a slab in our DFT code, with a search for lower electronic states, 2 runs (162 to 194 atoms): 201 to 251 s each on 16 vCPUs (AMD EPYC).", "rev-vdW-DF2 single point on a slab in our DFT code, with a search for lower electronic states (162 atoms): 91 s on 16 vCPUs (AMD EPYC).", "rev-vdW-DF2 relaxation of a held top in our DFT code, with the learned potential PET-MAD choosing the steps (194 atoms): 894 s on 16 vCPUs (Intel Xeon).", "a run of our DFT code that needed more memory (194 atoms): 1,189 s on 32 vCPUs (AMD EPYC).", "rev-vdW-DF2 single point on a slab in our DFT code, with a search for lower electronic states (194 atoms): 884 s on 60 vCPUs (AMD EPYC).", "rev-vdW-DF2 force constants of an adsorbate by finite differences in our DFT code, 6 runs (194 atoms): 2,254 to 3,642 s each on 16 vCPUs (AMD EPYC, Intel Xeon)."]}